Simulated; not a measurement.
{"formula": "Cu5Au6Sb", "space_group": "P2/m", "property": "plasma frequency and Fermi velocity", "method": {"name": "r²SCAN", "program": "The DFT code and BoltzTraP2 26.3.1", "known_error": "In our tests on 28 metals, its plasma frequencies missed the measured ones by 13% in the median and were mostly too high, most of all in the magnets Fe and FeSn, at 1.7 and 2.6 times the measured."}, "notes": ["BoltzTraP2 interpolated the bands from 2301 irreducible k-points. The sums over the Fermi surface are at 300 K, without spin–orbit coupling. The plasma frequency is Drude's, unscreened. All electrons are taken to have one mean free path λ, which isn't calculated. Correlations that make electrons heavier are left out."], "structure": {"cell": {"a": 4.175, "b": 7.151, "c": 6.569, "beta": 106.21}, "sites": [["Cu", "1a", 0, 0, 0], ["Cu", "2m", 0.3237, 0, 0.663], ["Cu", "2n", 0.323, 0.5, 0.6534], ["Au", "2j", 0.5, 0.2212, 0], ["Au", "4o", 0.1783, 0.2397, 0.3442], ["Sb", "1b", 0, 0.5, 0]], "relaxed_in": "r²SCAN", "starting_structure": "a calculated one from the Alexandria database"}, "values": {"plasma_frequency_eV": 5.62, "rms_fermi_velocity_1e5_m_per_s": 8.14, "resistivity_times_mean_free_path_1e-16_ohm_m2": 13.3, "lowest_plasma_frequency_eV": 5.41, "highest_plasma_frequency_eV": 5.84, "resistivity_times_mean_free_path_along_best_axis_1e-16_ohm_m2": 12.7, "resistivity_times_mean_free_path_along_worst_axis_1e-16_ohm_m2": 14.3}, "ground_state": {"method": "r²SCAN", "program": "dft", "energy_above_hull_meV_per_atom": 72, "magnetic_order": "none"}, "notes_on_the_results": {"notes": ["The plasma frequency is 5.84 eV along b, 5.60 at 19° from the normal to the bc plane and 5.41 at 19° from c, with a root mean square of 5.62. On their own k-mesh, these sums have 0.29 states per eV and atom at the Fermi level.", "The resistivity times λ is 12.7 × 10⁻¹⁶ Ω m² along b, 12.9 at 6° from the normal to the bc plane and 14.3 at 6° from c, with a harmonic mean of 13.3."]}, "run_times": {"this_property": ["r²SCAN single point with band energies, 10 runs (12 atoms, 240 k-points): from 11 s (bands at 126 k-points) to 55 s (bands at 767 k-points) on 16 vCPUs, summing to 4.0 min.", "BoltzTraP2, band interpolation and Boltzmann transport, 4 runs (12 atoms, 6 bands): from 8 s (126 irreducible k-points) to 28 s (2,301 irreducible k-points) on 4 vCPUs (AMD EPYC), summing to 55 s.", "Together these used 67 vCPU-minutes."]}}